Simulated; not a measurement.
{"formula": "Li5NBr2", "space_group": "Immm", "property": "Seebeck coefficient against doping and temperature", "of": {"carriers": "electrons"}, "method": {"name": "Boltzmann equation at a constant relaxation time, on HSE06's bands with spin–orbit coupling, as our own script fitted them to its levels and r²SCAN's", "program": "The DFT code and BoltzTraP2 26.3.1", "known_error": "In our only tests with gaps over 1 eV in r²SCAN, on three oxides and TiCoSb, whose gaps reach 2.2 eV, it fell short of all 14 measured coefficients, typically by a third."}, "notes": ["BoltzTraP2 interpolated the bands from 119 k-points that symmetry leaves distinct, and misses further points near the edges by about 1 meV.", "Each mass is that of one parabolic band with as many electrons and the same conductivity or Seebeck coefficient.", "The values without an axis are for grains of all orientations side by side.", "While one sign of carrier conducts, the coefficient depends on how the relaxation time changes with energy, and not on its length. The second set of values has scattering in proportion to the density of states, which in doped crystals missed measurements by more, nearly always falling short, and sometimes had the wrong sign.", "Doping only moves the Fermi level in the static crystal's bands, which is crude at 10²¹ per cm³. Phonon drag and polarons are left out, and whether the crystal can be so doped or so heated isn't calculated.", "The remaining notes are on the crystal's structure and ground state.", "The gap in r²SCAN is typically 20 to 30% too narrow, by our tests."], "caution": "Some of these results are doubtful; see the notes after them.", "structure": {"cell": {"a": 3.891, "b": 6.02, "c": 11.733}, "sites": [["Li", "2a", 0, 0, 0], ["Li", "8l", 0, 0.2836, 0.3807], ["N", "2b", 0, 0.5, 0.5], ["Br", "4j", 0.5, 0, 0.3259]], "relaxed_in": "r²SCAN", "starting_structure": "a calculated one from the Materials Project"}, "values": {"net_doping_per_cm3": [1e+18, 1e+19, 1e+20, 1e+21], "seebeck_coefficient_microvolt_per_K": {"300 K": [-365, -179, -52, null], "600 K": [-456, -262, -99, null], "900 K": [-512, -316, -142, null]}, "seebeck_coefficient_with_scattering_by_density_of_states_microvolt_per_K": {"300 K": [-316, -137, -30, null], "600 K": [-405, -214, -62, null], "900 K": [-456, -261, -89, null]}, "seebeck_coefficient_by_axis_microvolt_per_K": {"a": {"300 K": [-366, -179, -52, null], "600 K": [-457, -263, -100, null], "900 K": [-513, -317, -144, null]}, "b": {"300 K": [-366, -179, -53, null], "600 K": [-456, -262, -100, null], "900 K": [-513, -317, -144, null]}, "c": {"300 K": [-365, -178, -51, null], "600 K": [-455, -261, -98, null], "900 K": [-510, -314, -140, null]}}, "conductivity_over_relaxation_time_1e18_per_ohm_m_s": {"300 K": [0.075, 0.74, 6.9, null], "600 K": [0.072, 0.72, 6.7, null], "900 K": [0.069, 0.69, 6.5, null]}, "conductivity_over_relaxation_time_by_axis_1e18_per_ohm_m_s": {"a": {"300 K": [0.081, 0.8, 7.5, null], "600 K": [0.078, 0.78, 7.4, null], "900 K": [0.075, 0.75, 7.1, null]}, "b": {"300 K": [0.077, 0.76, 7.1, null], "600 K": [0.074, 0.73, 6.9, null], "900 K": [0.071, 0.71, 6.7, null]}, "c": {"300 K": [0.067, 0.66, 6.0, null], "600 K": [0.064, 0.63, 5.9, null], "900 K": [0.061, 0.6, 5.7, null]}}, "fermi_level_above_the_conduction_band_bottom_eV": {"300 K": [-0.04, 0.03, 0.2, null], "600 K": [-0.14, -0.02, 0.19, null], "900 K": [-0.27, -0.08, 0.17, null]}, "conductivity_mass_in_electron_masses": {"300 K": [0.38, 0.38, 0.41, null], "600 K": [0.39, 0.39, 0.42, null], "900 K": [0.41, 0.41, 0.43, null]}, "seebeck_mass_in_electron_masses": {"300 K": [0.37, 0.37, 0.38, null], "600 K": [0.37, 0.37, 0.38, null], "900 K": [0.39, 0.39, 0.41, null]}, "highest_power_factor_over_relaxation_time_1e10_W_per_m_K2_s": {"300 K": 2.5, "600 K": 8.7, "900 K": 21}, "doping_at_that_power_factor_per_cm3": {"300 K": 2e+19, "600 K": 5e+20, "900 K": 5e+20}, "seebeck_coefficient_at_that_power_factor_microvolt_per_K": {"300 K": -131, "600 K": -57, "900 K": -85}, "with_a_coefficient_of_at_least_100_microvolt_per_K": {"highest_power_factor_over_relaxation_time_1e10_W_per_m_K2_s": {"600 K": 6.9, "900 K": 14}, "doping_at_that_power_factor_per_cm3": {"600 K": 5e+19, "900 K": 2e+20}, "seebeck_coefficient_at_that_power_factor_microvolt_per_K": {"600 K": -136, "900 K": -101}}, "gap_of_these_bands_eV": 3.33}, "ground_state": {"method": "r²SCAN", "program": "dft", "energy_above_hull_meV_per_atom": 0, "magnetic_order": "none"}, "notes_on_the_results": {"notes": ["The bands are r²SCAN's, corrected by a fit to HSE06's own levels at 60 k-points. Near the edges the fit misses a point that is left out of it by about 3 meV, on average.", "The bands have a gap of 3.33 eV, against a gap of 2.73 eV in r²SCAN with spin–orbit coupling.", "Within 0.3 eV of their bottom, the conduction bands have minima at Γ (one valley).", "A null Seebeck coefficient at one doping is where the Fermi level would lie over 0.5 eV beyond the gap, which wasn't calculated.", "The highest power factor is sought among the dopings of 10¹⁷ to 10²¹ per cm³ that give the coefficient the carriers' own sign, and leave the Fermi level within 0.5 eV of the gap. At 600 and 900 K it is still rising at one of those limits. At 600 and 900 K its coefficient is under 100 μV/K in size, so the carriers' own conduction of heat would leave a poor thermoelectric.", "The remaining notes are on the crystal's structure and ground state.", "An estimate puts this formula's other structure higher. It rests on a stored DFT result in the DFT code's r²SCAN+rVV10, shifted by a fit to the scale of the DFT code's r²SCAN. Only the shift depends on a structure that a learned potential relaxed."]}, "run_times": {"this_property": ["r²SCAN+SOC single point with band energies, 3 runs (8 atoms, 64 k-points): from 4 s (bands at 27 k-points) to 7 s (bands at 62 k-points) on 16 vCPUs (AMD EPYC), summing to 18 s.", "r²SCAN+SOC single point with band energies, 2 runs (8 atoms, 64 k-points): 13 s (bands at 10 k-points) and 15 s (bands at 12 k-points) on 4 vCPUs (Intel Xeon).", "Gaussian-process model of a hybrid's correction to the bands, 3 runs: 1 to 2 s each on 4 vCPUs (AMD EPYC), summing to 4 s.", "HSE06+SOC single point with band energies, 2 runs (8 atoms, 45 k-points, light settings): 32 s (bands at 20 k-points) and 33 s (bands at 28 k-points) on 16 vCPUs (AMD EPYC).", "BoltzTraP2, band interpolation and Boltzmann transport (8 atoms, 4 bands, 119 irreducible k-points): 7 s on 4 vCPUs (AMD EPYC).", "BoltzTraP2, band interpolation and search for valleys (8 atoms, 4 bands, 119 irreducible k-points): 4 s on 4 vCPUs (AMD EPYC).", "Together these used 25 vCPU-minutes."]}}